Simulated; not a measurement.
{"formula": "Mg2Mo3O8", "space_group": "P6_3mc", "property": "point defect", "of": {"defect": "F on O's site", "site": ["O", "2a", 0, 0, 0.0836]}, "method": {"name": "HSE06 supercell at one k-point, with the atoms held where r²SCAN left them after a search in PBEsol, and corrected for its size", "program": "VASP 6.6.1, with our DFT code for the band gap and the permittivities, and pydefect 0.10.1 for the correction"}, "notes": ["Only the nearest neighbours are listed, so longer bonds may be left out.", "The remaining notes are on the crystal's structure and ground state.", "A real form can lie above another if it is made at high pressure or temperature. DFT can also misrank two forms, as r²SCAN puts rutile above anatase, and hcp Co above bcc."], "caution": "Some of these results are doubtful; see the notes after them.", "values": {"host_band_gap_eV": 1.9, "stable_charges": [1, 0], "transition_levels": [{"charges": "+1/0", "above_valence_band_eV": null, "below_conduction_band_eV": null}]}, "structure": {"cell": {"a": 5.752, "c": 10.338}, "sites": [["Mg", "2b", "1/3", "2/3", 0], ["Mg", "2b", "1/3", "2/3", 0.3947], ["Mo", "6c", 0.1826, 0.8174, 0.6799], ["O", "2a", 0, 0, 0.0836], ["O", "2b", "1/3", "2/3", 0.8172], ["O", "6c", 0.1688, 0.8312, 0.2729], ["O", "6c", 0.4836, 0.5164, 0.5492]], "relaxed_in": "r²SCAN", "starting_structure": "a calculated one from the Materials Project"}, "ground_state": {"method": "r²SCAN", "program": "our DFT code", "energy_above_hull_meV_per_atom": 59, "magnetic_order": "none"}, "notes_on_the_results": {"notes": ["Charges from +1 to −1 were calculated, in a supercell of 78 atoms whose images lie 10.0 Å apart. There, at one mean-value k-point, away from Γ, VASP relaxed nine defect structures with PBEsol, and then, with r²SCAN, the best at each charge that the defect held. A relaxation stops, often at its first step in the second functional, once it is predicted to gain under 4 meV more in the first or 8 meV in the second, and that gain is counted. One that runs out of steps may have up to 50 meV left. The size correction (after Kumagai and Oba) uses a static permittivity of 7 to 21 by axis. Of three sites it is on the one that is lowest at a charge of +1, by 0.50 and 1.14 eV in PBEsol. Its other charges were started only there, and on another site its levels may differ. Of the four sites that O has, only three were calculated.", "VASP then ran HSE06 on two of the defect's structures and on the perfect cell, with the atoms held. Those are the states that were stable in r²SCAN or might become so, and the hybrid hasn't tested any other charge. The valence-band top is the perfect cell's highest level, moved by r²SCAN's step from its k-point to the true top, and the gap of 1.9 eV is HSE06's by our DFT code.", "A carrier is widely spread in the hybrid. In so small a cell its exchange with itself and the size correction then make its level too deep, so that isn't settled.", "As the Fermi level rises through the gap, the defect's charge goes from +1 to 0. (+1/0) isn't settled, and came out 1.39 eV above the valence-band top and 0.51 eV below the conduction-band bottom. No negative state was found to be stable in the gap.", "Counting from the valence-band top, the study from r²SCAN's energies, in the same gap, has (+1/0) not settled.", "At a charge of +1, it has 3 Mo at 2.20 Å and 3 O at 2.67 Å, where O had 3 Mo at 2.07 Å and 3 O at 2.58 Å. At a charge of 0, with one unpaired electron and 73% of the atoms' spin on three Mo, it has 3 Mo at 2.20 Å and 3 O at 2.67 Å, where O had 3 Mo at 2.07 Å and 3 O at 2.58 Å.", "At a charge of 0, HSE06 leaves a force of 0.8 eV/Å, net of any in the perfect cell, on an atom, so that state might gain up to some tenths of an eV by relaxing. At a charge of 0 a carrier has a wide orbital, which in so small a cell gains up to 0.15 eV too much by exchange with itself, so it may be bound that much less. At a charge of 0 the structure wasn't relaxed in the hybrid, and may spread the electron too far in so polar a crystal, so its level may be deeper.", "At a charge of −1 the extra electrons spread widely from each of the search's usual starting structures that settled in PBEsol, whose conduction band lies too low. So two distorted starting structures were relaxed again at a k-point where that band lies 0.08 eV higher. None gave a settled structure with those electrons localised in the gap. A DX centre isn't ruled out.", "The remaining notes are on the crystal's structure and ground state.", "The crystal lies 59 meV per atom above another structure of this formula, one from our own calculations in space group P6_3mc too but with its atoms arranged differently.", "At its size, the gap in r²SCAN is typically 20 to 40% too narrow, by our tests, and can be under half the real one."], "on_the_method": {"known_error": "Twenty donors' levels were 0.13 eV from measured ones on average, but the eight deeper than 0.1 eV were 0.3 off and the worst 1.2."}}, "run_times": {"this_property": ["Our DFT code, r²SCAN single point (26 atoms, 48 k-points): 7 s on 4 vCPUs (AMD EPYC).", "Our DFT code, HSE06 single point with band energies (26 atoms, 75 k-points, bands at 2 k-points): 2.0 min on 16 vCPUs (AMD EPYC).", "Our DFT code, r²SCAN single point with band energies (26 atoms, 75 k-points, bands at 4 k-points): 11 s on 4 vCPUs (AMD EPYC).", "Our DFT code, r²SCAN DFPT Γ-point phonons, permittivity and Born charges with their ground state (26 atoms, 108 k-points, further k-points of its own for the field's response): 1.9 min on 16 vCPUs (AMD EPYC).", "pydefect, finite-size charge corrections, 13 runs: 2 to 4 s each on 4 vCPUs (AMD EPYC), summing to 32 s.", "Its runs, timed or not, include those on the perfect crystal, and the semilocal search for the defect's structures."]}}